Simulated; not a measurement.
{"material": "amorphous SiO₂/largely crystalline HfO₂ with an oxide layer of 75% P and 25% Pr", "family": "dipole layers between amorphous silica and largely crystalline hafnia", "design": {"dopant": "P", "codopant": "Pr", "share": 25}, "added_cations_1e14_per_cm2": {"P": 5.44, "Pr": 1.81}, "method": "Learned potentials made this structure. NEP89 quenched the two films, and PET-MAD relaxed them, and then, with every mass set to 25 u, melted the middle of the stack at 5000 K, held it at 3200 K for 4.5 ps, cooled it to 1400 K in 9 ps and then to 100 K, and relaxed it. r²SCAN in our DFT code at 500 eV (PAW, Γ point, dipole correction) then relaxed it for up to 12 steps, towards 0.12 eV/Å. Atoms tagged 0 stayed where the potentials put them, and those tagged 2 moved as one body. The undoped stacks' and crystalline oxides' values were calculated beforehand in our DFT code, with the same PAW files. A threshold shift is the vacuum step of a blank, which is the same stack with a layer of HfO₂, less this stack's. The learned potential is poor for open 4f shells, so it melted La in place of Pr, and only the DFT relaxation tells the two apart. There Pr is trivalent, with its 4f electrons held in the core, so their levels are left out of the gap. In trials with P alone, no chain of bonds joined the silica to the hafnia in 3 of 16 cells. The shift of such a cell is that of two separate faces with the oxide between them, and not of a bonded gate stack.", "check_against_measurements": "This method missed its check: for six elements, differences between mean shifts were 0.32 V off, where 0.25 was allowed and predicting no change gives 0.44. That supports a large change's direction, and not its size. The other quantities are unchecked. No measured shift was compared for P. No measured shift was compared for Pr.", "limits": "There is no silicon channel, gate metal or fixed charge, and the layer was put at the interface by hand. The potentials have no explicit long-range electrostatics. PET-MAD's energies favour large dipoles more than r²SCAN's do, so it probably exaggerates differences between layers. The slab's free faces can set its gap. The melt's height is fixed by an assumed volume for each oxide, which the added thickness mostly repeats.", "note": "This is one small glass. Its step scatters from glass to glass by 0.6 to 1.2 V, depending on the layer, so only the mean of many is a prediction. A state's shares are as our DFT code divides it among the atoms, and another division would give other shares.", "caution": "Some of these results are doubtful; see the notes after them.", "zero_of_the_shifts": "The blank only adds HfO₂ to HfO₂, which should shift nothing, yet its vacuum step lies 0.26 ± 0.05 V from that of the stack with no layer, for an unknown cause. So the zero of these shifts is unsure by about that much, and those from the blank were mostly more negative than the measured ones.", "threshold_shift_of_all_cells_V": {"mean": -0.481, "standard_error": 0.098, "cells": 127, "mean_from_the_stack_with_no_layer": -0.208}, "r2SCAN": {"vacuum_step_hafnia_less_silica_eV": -0.855, "slab_gap_eV": 4.118, "highest_filled_state_shares": {"Si": 0.03, "O": 0.94, "Hf": 0.0, "P": 0.0, "Pr": 0.02}, "lowest_empty_state_shares": {"Si": 0.0, "O": 0.41, "Hf": 0.59, "P": 0.01, "Pr": 0.0}, "threshold_shift_V": 0.458, "largest_force_left_eV_per_angstrom": 0.064, "dopants": {"P": {"effective_coordination_number": 3.94, "oxygen_bond_angstrom": 1.535, "share_of_its_oxygens_on_Si": 0.17, "share_of_its_oxygens_on_Hf": 0.71}, "Pr": {"effective_coordination_number": 4.02, "oxygen_bond_angstrom": 2.307, "share_of_its_oxygens_on_Si": 0.3, "share_of_its_oxygens_on_Hf": 0.4}}, "Si_O_Si_bridges": 43, "oxygens_on_one_Si": 10, "O_O_bonds": 0}, "structure_from_the_learned_potentials": {"cell_angstrom": [10.5, 10.5, 31.0], "elements": "Si O O Si Si Si Si O O Si Si O Si O O O O O O Si O O Si O O O O Si O Si O Si O O O O O O Si O O O Si O Si O Si Si O Si O Si Si O O Si O O O O O O O Si O Si O O O O O O O O O O Hf O O O O O O Hf Hf O Hf Hf Hf Hf O Hf O O Hf Hf Hf O O O O O O Hf Hf O O O O O O O Hf O O Hf O O O O O Hf O Hf O O O O O O O Hf O Hf O Hf Hf O O O Hf O Hf Hf O P O O O O Pr P P P O O O O O O Pr O O O O O O O P P", "tags": "11100111110010101000110110011010100010101011100001110010100110110111010111121121121111111211121121112122112111212211122121112212122112112111221111111111111111111111111111", "positions_angstrom": [[0.867, 2.93, 13.468], [4.714, 4.857, 10.471], [4.085, 7.302, 10.33], [3.596, 3.694, 6.617], [5.059, 10.08, 8.436], [6.926, 7.036, 13.759], [0.173, 5.489, 12.661], [8.637, 0.714, 11.75], [9.894, 2.611, 12.935], [1.349, 8.522, 12.672], [6.963, 6.134, 8.204], [6.933, 4.547, 8.494], [9.478, 10.002, 11.09], [4.485, 0.013, 5.226], [6.175, 5.698, 14.11], [4.47, 0.942, 7.74], [4.167, 3.344, 13.426], [0.477, 1.61, 7.884], [4.698, 9.013, 7.289], [1.615, 8.083, 7.075], [10.35, 4.724, 11.281], [10.441, 6.025, 9.252], [4.222, 6.594, 6.569], [8.317, 7.183, 14.636], [8.088, 3.236, 10.89], [10.227, 4.294, 7.226], [6.672, 10.283, 8.603], [4.123, 8.789, 10.944], [3.808, 6.066, 12.714], [5.058, 1.201, 6.223], [7.295, 2.27, 13.29], [3.952, 9.093, 5.825], [10.09, 0.033, 9.711], [4.401, 7.62, 5.289], [2.312, 8.982, 5.866], [0.42, 6.954, 7.003], [2.78, 8.863, 11.873], [8.428, 6.353, 7.501], [4.418, 3.445, 9.727], [5.656, 6.439, 7.312], [0.187, 9.48, 12.034], [4.059, 3.789, 8.164], [3.531, 2.224, 12.365], [3.451, 2.66, 10.783], [7.257, 3.223, 9.47], [4.502, 2.638, 5.772], [7.608, 0.792, 7.704], [0.862, 3.185, 7.701], [8.03, 2.126, 8.576], [7.031, 7.995, 10.897], [1.964, 1.988, 12.79], [0.874, 4.997, 10.062], [9.959, 5.845, 7.742], [2.048, 3.235, 6.6], [8.374, 8.866, 10.759], [10.395, 0.1, 8.137], [6.878, 7.086, 9.558], [1.39, 3.783, 9.127], [3.802, 5.15, 5.968], [4.137, 9.865, 9.738], [4.379, 0.89, 12.635], [8.996, 0.065, 7.275], [0.674, 6.998, 12.483], [3.711, 5.946, 11.109], [0.916, 9.347, 7.876], [8.466, 2.278, 12.194], [5.796, 2.606, 9.772], [5.722, 8.879, 11.418], [6.688, 1.162, 6.388], [2.201, 5.616, 10.674], [2.917, 7.122, 7.484], [7.283, 7.077, 12.213], [3.936, 0.025, 21.686], [1.44, 0.772, 21.624], [9.811, 8.542, 16.426], [6.797, 0.278, 25.774], [6.933, 5.497, 17.492], [1.6, 8.654, 14.234], [8.727, 6.055, 24.134], [1.659, 3.333, 20.809], [9.326, 3.732, 18.787], [9.991, 4.014, 23.392], [5.311, 4.719, 16.386], [6.076, 0.196, 17.796], [4.235, 8.695, 20.734], [8.026, 6.329, 19.123], [4.747, 3.111, 17.48], [6.863, 6.163, 20.894], [0.245, 2.352, 22.376], [5.325, 5.855, 24.643], [8.531, 7.094, 21.66], [5.645, 2.351, 22.849], [7.682, 0.89, 19.094], [3.638, 9.446, 24.602], [6.954, 10.332, 20.976], [10.385, 5.986, 22.75], [7.664, 7.633, 23.428], [6.526, 1.813, 21.075], [6.552, 3.685, 18.412], [4.436, 1.584, 18.829], [6.709, 4.856, 25.617], [8.273, 5.109, 16.005], [0.429, 7.556, 23.898], [5.557, 9.897, 24.583], [3.01, 1.434, 20.325], [6.21, 8.431, 21.572], [7.471, 2.721, 23.684], [6.255, 6.173, 22.871], [0.543, 6.339, 18.504], [3.515, 7.794, 22.261], [2.049, 2.518, 23.518], [0.618, 9.218, 19.206], [2.801, 0.59, 23.346], [6.123, 7.926, 24.754], [0.354, 7.928, 21.419], [9.871, 7.321, 19.752], [5.773, 1.678, 16.481], [6.442, 0.31, 22.966], [4.683, 4.142, 23.62], [5.689, 9.663, 19.481], [3.571, 6.586, 25.146], [2.987, 4.137, 22.486], [5.534, 6.037, 19.246], [9.748, 0.39, 19.5], [8.606, 9.312, 24.045], [9.95, 0.846, 23.489], [7.3, 4.322, 21.19], [8.962, 2.442, 25.723], [8.932, 9.923, 21.154], [1.898, 5.681, 23.111], [4.518, 1.332, 24.17], [0.57, 4.425, 19.201], [10.336, 5.449, 20.794], [8.239, 0.971, 24.604], [4.05, 2.598, 21.581], [10.308, 9.312, 22.804], [8.363, 4.098, 24.819], [0.971, 2.826, 15.117], [9.542, 2.033, 20.744], [9.733, 0.352, 17.462], [2.521, 7.714, 23.901], [1.516, 9.645, 23.65], [7.811, 2.972, 19.853], [4.306, 5.092, 14.375], [1.205, 3.728, 17.392], [8.998, 9.512, 17.204], [1.282, 4.496, 13.287], [3.395, 7.159, 19.451], [4.097, 7.204, 15.537], [2.526, 4.886, 15.579], [5.942, 0.816, 14.144], [1.947, 3.548, 16.098], [5.327, 8.047, 15.838], [4.017, 5.759, 19.58], [10.497, 6.089, 15.496], [9.278, 5.243, 13.569], [6.06, 8.337, 14.427], [2.092, 9.692, 17.16], [5.017, 9.434, 16.422], [3.149, 2.62, 16.311], [1.602, 7.571, 16.17], [6.309, 7.309, 16.75], [7.6, 9.894, 16.643], [1.349, 1.003, 18.904], [8.743, 8.97, 18.683], [4.014, 5.309, 21.044], [3.488, 4.656, 18.668], [3.004, 9.881, 19.494], [1.778, 10.017, 18.568], [9.117, 5.89, 14.992]]}, "structure_after_r2SCAN": {"cell_angstrom": [10.5, 10.5, 31.0], "elements": "Si O O Si Si Si Si O O Si Si O Si O O O O O O Si O O Si O O O O Si O Si O Si O O O O O O Si O O O Si O Si O Si Si O Si O Si Si O O Si O O O O O O O Si O Si O O O O O O O O O O Hf O O O O O O Hf Hf O Hf Hf Hf Hf O Hf O O Hf Hf Hf O O O O O O Hf Hf O O O O O O O Hf O O Hf O O O O O Hf O Hf O O O O O O O Hf O Hf O Hf Hf O O O Hf O Hf Hf O P O O O O Pr P P P O O O O O O Pr O O O O O O O P P", "tags": "11100111110010101000110110011010100010101011100001110010100110110111010111121121121111111211121121112122112111212211122121112212122112112111221111111111111111111111111111", "positions_angstrom": [[0.907, 2.873, 13.397], [4.712, 4.824, 10.479], [4.144, 7.289, 10.316], [3.596, 3.694, 6.617], [5.059, 10.08, 8.436], [6.968, 6.971, 13.691], [0.202, 5.443, 12.616], [8.604, 0.678, 11.752], [9.938, 2.557, 12.865], [1.349, 8.491, 12.634], [6.963, 6.134, 8.204], [6.933, 4.547, 8.494], [9.481, 9.994, 11.075], [4.485, 0.013, 5.226], [6.215, 5.631, 14.018], [4.47, 0.942, 7.74], [4.186, 3.309, 13.345], [0.477, 1.61, 7.884], [4.698, 9.013, 7.289], [1.615, 8.083, 7.075], [10.371, 4.693, 11.234], [10.448, 6.042, 9.246], [4.222, 6.594, 6.569], [8.356, 7.107, 14.572], [8.089, 3.224, 10.885], [10.227, 4.294, 7.226], [6.672, 10.283, 8.603], [4.138, 8.775, 10.936], [3.812, 6.07, 12.695], [5.058, 1.201, 6.223], [7.34, 2.266, 13.302], [3.952, 9.093, 5.825], [10.103, 0.053, 9.714], [4.401, 7.62, 5.289], [2.312, 8.982, 5.866], [0.42, 6.954, 7.003], [2.764, 8.825, 11.812], [8.428, 6.353, 7.501], [4.421, 3.421, 9.718], [5.656, 6.439, 7.312], [0.169, 9.454, 12.03], [4.059, 3.789, 8.164], [3.568, 2.156, 12.323], [3.456, 2.604, 10.745], [7.256, 3.221, 9.467], [4.502, 2.638, 5.772], [7.608, 0.792, 7.704], [0.862, 3.185, 7.701], [8.03, 2.126, 8.576], [7.046, 8.0, 10.866], [2.006, 1.912, 12.753], [0.895, 5.012, 10.036], [9.959, 5.845, 7.742], [2.048, 3.235, 6.6], [8.387, 8.862, 10.71], [10.395, 0.1, 8.137], [6.875, 7.096, 9.535], [1.39, 3.783, 9.127], [3.802, 5.15, 5.968], [4.15, 9.856, 9.738], [4.429, 0.83, 12.586], [8.996, 0.065, 7.275], [0.669, 6.965, 12.462], [3.727, 5.942, 11.089], [0.916, 9.347, 7.876], [8.477, 2.259, 12.177], [5.803, 2.59, 9.762], [5.743, 8.875, 11.42], [6.688, 1.162, 6.388], [2.214, 5.657, 10.632], [2.917, 7.122, 7.484], [7.331, 7.058, 12.154], [4.06, -0.102, 21.55], [1.571, 0.679, 21.498], [9.887, 8.44, 16.298], [6.922, 0.172, 25.641], [6.996, 5.42, 17.394], [1.648, 8.628, 14.178], [8.852, 5.949, 24.0], [1.762, 3.252, 20.694], [9.41, 3.654, 18.662], [10.116, 3.908, 23.259], [5.363, 4.649, 16.284], [6.166, 0.112, 17.676], [4.35, 8.58, 20.611], [8.12, 6.25, 18.997], [4.85, 3.007, 17.322], [6.972, 6.063, 20.764], [0.36, 2.249, 22.247], [5.45, 5.749, 24.51], [8.637, 7.01, 21.525], [5.766, 2.252, 22.718], [7.781, 0.8, 18.956], [3.762, 9.34, 24.468], [7.064, 10.227, 20.839], [10.515, 5.882, 22.627], [7.788, 7.527, 23.294], [6.641, 1.708, 20.948], [6.63, 3.59, 18.284], [4.554, 1.487, 18.697], [6.834, 4.75, 25.484], [8.312, 5.014, 15.91], [0.554, 7.45, 23.764], [5.682, 9.791, 24.45], [3.121, 1.329, 20.184], [6.321, 8.324, 21.431], [7.596, 2.615, 23.551], [6.394, 6.063, 22.744], [0.632, 6.264, 18.388], [3.692, 7.662, 22.158], [2.174, 2.412, 23.385], [0.705, 9.128, 19.102], [2.926, 0.484, 23.213], [6.248, 7.819, 24.62], [0.481, 7.82, 21.3], [9.965, 7.25, 19.632], [5.85, 1.569, 16.32], [6.567, 0.204, 22.833], [4.808, 4.036, 23.487], [5.788, 9.569, 19.35], [3.696, 6.48, 25.012], [3.103, 4.02, 22.37], [5.626, 5.956, 19.128], [9.843, 0.315, 19.348], [8.731, 9.206, 23.912], [10.075, 0.74, 23.356], [7.412, 4.222, 21.046], [9.087, 2.336, 25.59], [9.051, 9.837, 21.009], [2.023, 5.575, 22.978], [4.642, 1.226, 24.037], [0.647, 4.348, 19.101], [10.408, 5.37, 20.67], [8.364, 0.864, 24.471], [4.139, 2.444, 21.483], [10.434, 9.208, 22.675], [8.488, 3.991, 24.685], [1.003, 2.789, 15.048], [9.66, 1.948, 20.602], [9.829, 0.256, 17.314], [2.646, 7.608, 23.768], [1.641, 9.539, 23.516], [7.9, 2.876, 19.708], [4.351, 5.025, 14.298], [1.301, 3.628, 17.326], [9.083, 9.421, 17.062], [1.324, 4.441, 13.21], [3.469, 7.021, 19.373], [4.132, 7.15, 15.477], [2.561, 4.844, 15.513], [6.061, 0.66, 14.048], [2.008, 3.487, 16.009], [5.372, 7.977, 15.765], [4.121, 5.636, 19.472], [10.537, 5.991, 15.402], [9.296, 5.166, 13.491], [6.098, 8.27, 14.351], [2.188, 9.527, 17.064], [5.081, 9.37, 16.331], [3.219, 2.564, 16.179], [1.657, 7.454, 16.053], [6.358, 7.234, 16.663], [7.687, 9.81, 16.503], [1.462, 0.895, 18.76], [8.827, 8.891, 18.545], [4.16, 5.16, 20.926], [3.604, 4.538, 18.556], [3.097, 9.768, 19.383], [1.874, 9.901, 18.455], [9.154, 5.806, 14.912]]}, "notes_on_the_results": {"known_limit": "Where our DFT code holds a lanthanide's 4f shell in the core, it uses pslibrary's PAW files with an added f projector. That projector was set by agreement with VASP, so a repeat in VASP isn't wholly independent. "}, "run_times": ["melt and quench of 2 cells with the learned potential PET-MAD, 64 runs (170 atoms): 2,153 to 7,219 s each on 4 vCPUs (AMD EPYC, Intel Xeon).", "r²SCAN relaxation in our DFT code, 128 runs (170 atoms): 154 to 1,458 s each on 16 vCPUs (AMD EPYC, Intel Xeon).", "HSE06 single point in our DFT code, 4 runs (170 atoms): 589 to 889 s each on 16 vCPUs (AMD EPYC, Intel Xeon)."]}